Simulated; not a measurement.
{"fragment": "CHCHCCHCO", "formula": "C5H3O", "face": "Cu(111)", "about": "Part of a network of reactions for the thermal atomic layer deposition of Cu on itself. The slab was cut from the crystal at rev-vdW-DF2's lattice (a = 3.608 Å), and is 6.2 Å thick, with its lowest 50% of atoms held. In rev-vdW-DF2's tests of this slab with Cl, CO and an adatom, a finer k-mesh than the energies' moved an energy of adsorption by up to 0.02 eV (1.4%), a wider cell (where the site was the same) by 0.03 eV (2.2%), and more held layers by 0.04 eV (3.0%), where the percentages are of those energies' mean size.", "method": "Plane-wave PAW DFT. rev-vdW-DF2 made the structures and vibrations, from starts that learned potentials proposed, and r²SCAN+rVV10, optB88-vdW and RPBE are single points on those structures. optB88-vdW is close kin to rev-vdW-DF2, so their agreement shows little, and RPBE has no dispersion, so it binds large fragments too weakly. A star marks what is adsorbed. Each fragment is alone in its cell on a clean face, where a film that grows is crowded and rough. Energies are electronic, with no zero-point energy unless they say so. The slab is Cu64, with its lowest 32 atoms held, in a cell of 0.90 nm² by 22.5 Å, with a dipole correction. Its k-mesh is 2×2 shifted for structures and 4×4 shifted for energies, which are extrapolated from a Gaussian smearing of 0.2 eV. Each energy had a search for lower electronic states. rev-vdW-DF2's also tested for a magnet, and the other methods have spin only where it found one. Free molecules and solids were relaxed in rev-vdW-DF2 too, in cells and meshes of their own, and each method has one cutoff for them and the slab. Atoms count as bonded within 1.22 times the sum of their covalent radii plus 0.1 Å, and hollows of different stacking aren't told apart. Wavenumbers are with the slab held still, so by the reduced mass the stretch of a bond to one of its atoms is too low, by up to about half where that atom is much the lighter.", "search": "The learned potential PET-MAD relaxed 112 starts, which were made by docking it at random sites. It then tried 96 changes to the lowest. Another learned potential relaxed 144 more starts. DFT relaxed 3 of the proposed structures.", "known_errors": ["Against 9 binding energies of H, O and small molecules on Ru, Rh and Ir, derived from measurements, the mean absolute error was 0.33 eV (29% of the mean size) in rev-vdW-DF2, 0.49 (43%) in r²SCAN+rVV10, 0.33 (29%) in optB88-vdW and 0.29 (25%) in RPBE. In rev-vdW-DF2, all of them were too strong. RPBE's error is mostly that of NH₃ and two alkanes, which it binds too weakly or not at all. In rev-vdW-DF2, 7 differences between them of over 0.2 eV (0.61 on average) were 25% off, and 100% had the right sign. So rev-vdW-DF2 missed our pass mark (0.2 eV and 25%, with differences under 50% off and 85% right in sign). Trends between faces are barely tested. No measured case had a halogen, a precursor or a large ligand, or was on Mo or a compound.", "A random 75 early fragments were searched again, about three times as hard and from another seed. In rev-vdW-DF2 that found a state over 0.1 eV lower (3% of a mean formation energy) in 6 of them, by at most 0.8 eV. The larger ones among them had had about 50 to 65 starts on PET-MAD, where later ones have 112."], "first_starts_that_became_something_else_on_PET-MAD": {"cyclo[C(O)CHCCHCH]*": 10, "cyclo[CCHCCHCHO]*": 2, "cyclo[C(CHCH)C(O)CH]*": 2, "cyclo[C(CHCO)CHCH]*": 2, "others": 3}, "formation_energy_eV": {"reaction": "5 CH4(g) + H2O(g) → CHCHCCHCO* + 9.5 H2(g)", "rev-vdW-DF2": 7.97, "r²SCAN+rVV10": 8.33, "optB88-vdW": 7.94, "RPBE": 9.91, "range": "1.97 eV, 23% of their mean size (0.39 eV without RPBE)", "signs": "agree"}, "in_rev-vdW-DF2": {"bonded": "C to 3 Cu (×3); C to 1 Cu (×2); O to 1 Cu", "bonds_to_the_slab_Å": {"C1–Cu(s)": [1.99, 2.18, 2.24], "C3–Cu(s)": [2.27], "C5–Cu(s)": [1.96, 2.33, 2.38], "C6–Cu(s)": [2.33], "C8–Cu(s)": [2.01, 2.3, 2.36], "O9–Cu(s)": [2.21]}, "own_bonds_Å": {"C1–H2": 1.11, "C1–C3": 1.4, "C3–H4": 1.1, "C3–C5": 1.44, "C5–C6": 1.41, "C6–H7": 1.1, "C6–C8": 1.44, "C8–O9": 1.26}, "bader_charge_e": -1.18, "bader_charges_e": {"C1": -0.38, "H2": 0.04, "C3": -0.06, "H4": 0.03, "C5": -0.27, "C6": -0.08, "H7": 0.05, "C8": 0.55, "O9": -1.07}, "work_function_eV": {"clean": 5.02, "with_it": 4.76}, "d_band_centre_of_the_bonded_atoms_when_clean_eV": -2.44, "largest_move_of_a_slab_atom_Å": 0.13, "wavenumbers_cm-1": "92 111 146 196 201 246 309 353 371 410 446 506 643 749 814 915 1033 1040 1150 1191 1241 1357 1367 1418 2919 2954 2972", "poses_and_their_eV_above_it_on_the_structures_mesh": [["C to 3 Cu (×3); C to 1 Cu (×2); O to 1 Cu", 0.0], ["C to 3 Cu (×2); C to 1 Cu (×2); C to 2 Cu; O to 1 Cu", 0.05], ["C to 2 Cu (×2); C to 1 Cu; O to 1 Cu", 0.23]], "structure_Å": "C1 0.00 0.00 1.58; H2 0.84 0.37 2.19; C3 -1.24 0.21 2.19; H4 -1.28 0.76 3.14; C5 -2.50 -0.22 1.61; C6 -3.70 0.14 2.24; H7 -3.72 0.71 3.18; C8 -4.98 -0.15 1.65; O9 -6.09 0.20 2.13; Cu(s) 0.12 -1.32 0.09; Cu(s) -1.19 1.02 0.07; Cu(s) 1.31 0.92 0.02; Cu(s) -2.48 -1.34 0.00; Cu(s) -3.76 0.97 0.06; Cu(s) -5.04 -1.32 0.01; Cu(s) -6.37 0.94 0.07"}, "run_times": ["a search for a fragment's poses with the learned potential PET-MAD (73 atoms): 1,036 s on 16 vCPUs (Intel Xeon).", "relaxations with a learned potential, and not DFT (73 atoms): 18 s on one shared H100.", "rev-vdW-DF2 relaxation of a slab, 4 runs (64 to 73 atoms): 33 to 312 s each on 16 vCPUs (AMD EPYC, Intel Xeon).", "rev-vdW-DF2 single point on a slab, with a search for lower electronic states, 3 runs (64 to 73 atoms): 61 to 1,456 s each on 16 vCPUs (AMD EPYC, Intel Xeon).", "r²SCAN+rVV10 single point on a slab, with a search for lower electronic states, 2 runs (64 to 73 atoms): 155 to 156 s each on 16 vCPUs (AMD EPYC).", "optB88-vdW single point on a slab, with a search for lower electronic states, 2 runs (64 to 73 atoms): 51 to 280 s each on 16 vCPUs (AMD EPYC, Intel Xeon).", "RPBE single point on a slab, with a search for lower electronic states, 2 runs (64 to 73 atoms): 42 to 73 s each on 16 vCPUs (AMD EPYC).", "rev-vdW-DF2 force constants of an adsorbate by finite differences in the DFT code, 2 runs (73 atoms): 403 to 782 s each on 16 vCPUs (Intel Xeon)."]}